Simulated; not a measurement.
{"material": "amorphous SiO₂/largely crystalline HfO₂ with an oxide layer of 75% Zr and 25% B", "family": "dipole layers between amorphous silica and largely crystalline hafnia", "design": {"dopant": "B", "codopant": "Zr", "share": 75}, "added_cations_1e14_per_cm2": {"B": 1.81, "Zr": 5.44}, "method": "Learned potentials made this structure. NEP89 quenched the two films, and PET-MAD relaxed them, and then, with every mass set to 25 u, melted the middle of the stack at 5000 K, held it at 3200 K for 4.5 ps, cooled it to 1400 K in 9 ps and then to 100 K, and relaxed it. r²SCAN at 500 eV (PAW, Γ point, dipole correction) then relaxed it for up to 12 steps, towards 0.12 eV/Å. Atoms tagged 0 stayed where the potentials put them, and those tagged 2 moved as one body. The undoped stacks' and crystalline oxides' values were calculated beforehand in the DFT code, with the same PAW files. A threshold shift is the vacuum step of a blank, which is the same stack with a layer of HfO₂, less this stack's.", "check_against_measurements": "This method missed its check: for six elements, differences between mean shifts were 0.32 V off, where 0.25 was allowed and predicting no change gives 0.44. That supports a large change's direction, and not its size. The other quantities are unchecked. No measured shift was compared for B. No measured shift was compared for Zr.", "limits": "There is no silicon channel, gate metal or fixed charge, and the layer was put at the interface by hand. The potentials have no explicit long-range electrostatics. PET-MAD's energies favour large dipoles more than r²SCAN's do, so it probably exaggerates differences between layers. The slab's free faces can set its gap. The melt's height is fixed by an assumed volume for each oxide, which the added thickness mostly repeats.", "note": "This is one small glass. Its step scatters from glass to glass by 0.6 to 1.2 V, depending on the layer, so only the mean of many is a prediction. A state's shares are as the DFT code divides it among the atoms, and another division would give other shares.", "zero_of_the_shifts": "The blank only adds HfO₂ to HfO₂, which should shift nothing, yet its vacuum step lies 0.26 ± 0.05 V from that of the stack with no layer, for an unknown cause. So the zero of these shifts is unsure by about that much, and those from the blank were mostly more negative than the measured ones. This layer's mean shift is negative from the blank and positive from the stack with no layer, so the calculation doesn't show which way it moves a threshold.", "threshold_shift_of_all_cells_V": {"mean": -0.106, "standard_error": 0.074, "cells": 128, "mean_from_the_stack_with_no_layer": 0.158}, "r2SCAN": {"vacuum_step_hafnia_less_silica_eV": 0.575, "slab_gap_eV": 3.402, "highest_filled_state_shares": {"O": 0.95, "Si": 0.0, "Hf": 0.05, "Zr": 0.0, "B": 0.0}, "lowest_empty_state_shares": {"O": 0.32, "Si": 0.02, "Hf": 0.02, "Zr": 0.61, "B": 0.04}, "threshold_shift_V": -2.252, "largest_force_left_eV_per_angstrom": 0.081, "dopants": {"B": {"effective_coordination_number": 2.82, "oxygen_bond_angstrom": 1.363, "share_of_its_oxygens_on_Si": 0.5, "share_of_its_oxygens_on_Hf": 0.0}, "Zr": {"effective_coordination_number": 4.74, "oxygen_bond_angstrom": 2.046, "share_of_its_oxygens_on_Si": 0.42, "share_of_its_oxygens_on_Hf": 0.42}}, "Si_O_Si_bridges": 41, "oxygens_on_one_Si": 14, "O_O_bonds": 0}, "structure_from_the_learned_potentials": {"cell_angstrom": [10.5, 10.5, 29.0], "elements": "O O O O Si O O Si Si Si O O Si O O O O Si Si O O O O O Si Si O Si O O O O O Si Si Si O Si Si Si Si O O O O O O Si O O O O O O O O O O Si Si Si O O Si O O Si O O O Si O O O Hf O O Hf O O O Hf O O Hf O Hf Hf O O O O Hf Hf Hf O O O Hf Hf O O O O O O O Hf Hf Hf Hf O O Hf Hf O O O O Hf O O Hf Hf O Hf O Hf O O O Hf O O O O O O Hf O O O O O O Zr O Zr Zr B O O O Zr O O Zr O O O O O O Zr O O B", "tags": "01001011111001110110111010011010100000000111001001101010000100000110111021211212122221222112111221122222221111111222111112112112121212122222121111111111111111111111111", "positions_angstrom": [[6.782, 2.084, 7.424], [8.566, 8.933, 10.58], [2.41, 1.189, 8.221], [6.141, 0.869, 5.184], [1.052, 6.751, 11.752], [6.708, 7.78, 6.452], [6.179, 8.528, 9.254], [0.816, 3.782, 12.021], [10.189, 5.158, 9.694], [8.392, 10.401, 11.342], [2.375, 3.332, 11.964], [4.824, 8.987, 5.305], [7.979, 6.825, 6.871], [4.786, 1.993, 11.879], [4.729, 6.235, 9.655], [0.41, 6.492, 10.29], [10.348, 5.186, 8.106], [2.703, 0.292, 9.585], [7.741, 8.093, 9.5], [9.706, 1.882, 7.826], [7.718, 6.214, 14.919], [9.614, 1.783, 20.084], [8.62, 5.216, 10.102], [5.014, 4.557, 7.621], [5.476, 0.885, 10.929], [10.426, 5.354, 6.49], [1.465, 5.712, 6.039], [1.046, 7.126, 16.092], [2.325, 9.246, 9.136], [2.702, 5.34, 8.316], [0.323, 3.879, 10.465], [10.083, 3.88, 5.934], [10.463, 2.812, 12.955], [9.359, 0.531, 8.661], [7.016, 2.098, 5.811], [4.957, 0.007, 5.912], [5.346, 5.989, 5.362], [6.513, 0.741, 8.281], [1.21, 9.049, 7.944], [5.143, 7.518, 5.972], [9.977, 2.309, 6.28], [6.747, 0.092, 11.564], [2.98, 10.094, 13.552], [2.674, 6.754, 11.982], [9.336, 6.486, 5.995], [7.905, 10.429, 8.3], [4.216, 0.074, 10.233], [2.366, 6.455, 7.189], [0.948, 1.643, 5.945], [9.077, 0.083, 12.762], [6.15, 1.52, 9.627], [7.331, 5.355, 7.06], [0.161, 8.36, 15.524], [8.602, 1.874, 5.471], [4.081, 3.737, 10.04], [1.222, 7.476, 7.735], [6.362, 3.542, 5.411], [3.753, 7.246, 6.835], [2.174, 0.802, 6.625], [5.402, 7.52, 10.312], [5.979, 4.816, 6.341], [10.334, 9.829, 8.22], [5.356, 10.391, 7.51], [4.13, 4.898, 8.937], [1.809, 9.721, 6.597], [4.613, 8.286, 11.428], [3.963, 3.382, 11.64], [3.577, 0.885, 5.805], [9.178, 0.866, 10.245], [4.552, 4.473, 12.662], [0.484, 9.899, 15.947], [8.545, 7.534, 8.19], [7.689, 5.523, 21.989], [0.8, 1.415, 18.189], [2.437, 6.642, 22.286], [7.728, 4.655, 17.348], [0.564, 4.323, 18.296], [9.439, 1.391, 22.287], [9.792, 9.498, 19.682], [7.687, 8.049, 21.797], [2.293, 6.904, 15.14], [4.187, 4.059, 23.386], [4.179, 2.802, 21.803], [5.937, 8.015, 23.749], [2.437, 1.394, 22.287], [1.012, 0.35, 14.67], [5.939, 6.641, 22.281], [4.186, 9.308, 23.384], [2.44, 5.208, 23.816], [9.715, 2.859, 15.874], [7.47, 9.861, 18.708], [0.684, 8.049, 21.8], [5.962, 0.622, 18.257], [6.028, 5.438, 18.573], [2.428, 5.382, 18.507], [5.94, 5.207, 23.81], [0.685, 2.8, 21.805], [7.08, 7.096, 17.879], [4.431, 2.999, 19.742], [5.938, 1.391, 22.286], [9.438, 2.764, 23.758], [2.435, 8.015, 23.755], [5.937, 10.455, 23.812], [2.438, 10.457, 23.814], [4.187, 0.276, 21.994], [7.687, 2.799, 21.802], [5.159, 3.772, 17.86], [9.312, 0.581, 18.489], [7.96, 8.067, 19.492], [0.842, 2.8, 19.697], [4.06, 7.99, 19.67], [2.333, 6.738, 20.119], [4.217, 6.404, 18.318], [0.687, 9.304, 23.384], [7.688, 9.304, 23.383], [9.438, 10.454, 23.814], [2.743, 3.959, 17.073], [2.453, 1.525, 20.162], [5.989, 7.21, 20.09], [7.464, 2.849, 16.252], [9.462, 6.81, 20.222], [7.688, 0.274, 21.996], [2.547, 0.242, 18.515], [8.534, 6.36, 16.689], [9.437, 8.012, 23.752], [0.52, 7.933, 19.507], [3.954, 1.624, 18.013], [7.689, 4.057, 23.382], [5.725, 1.457, 20.044], [9.436, 5.206, 23.812], [2.254, 9.163, 19.678], [0.688, 4.056, 23.389], [2.629, 4.025, 19.908], [5.936, 2.767, 23.754], [9.62, 0.136, 16.373], [0.688, 0.273, 21.994], [0.69, 5.521, 21.996], [2.436, 2.766, 23.759], [9.439, 6.64, 22.282], [4.179, 8.051, 21.8], [7.788, 1.773, 17.928], [4.186, 5.525, 21.995], [5.867, 1.484, 16.384], [1.477, 7.091, 17.683], [7.779, 2.151, 14.405], [6.3, 5.252, 13.913], [5.74, 4.442, 20.199], [9.549, 1.496, 14.126], [3.088, 5.692, 13.75], [2.444, 0.476, 14.446], [2.204, 4.116, 14.676], [7.058, 6.869, 10.566], [5.797, 3.83, 15.28], [4.23, 2.764, 16.189], [4.534, 9.612, 18.557], [0.703, 5.363, 12.613], [2.689, 9.137, 11.881], [0.019, 5.813, 15.974], [1.889, 0.368, 10.964], [1.722, 9.793, 16.954], [0.832, 8.308, 12.114], [7.302, 5.079, 12.117], [4.834, 6.437, 14.282], [0.842, 3.929, 16.166], [3.111, 1.408, 15.138], [9.483, 7.698, 17.949], [7.691, 5.627, 10.998]]}, "structure_after_r2SCAN": {"cell_angstrom": [10.5, 10.5, 29.0], "elements": "O O O O Si O O Si Si Si O O Si O O O O Si Si O O O O O Si Si O Si O O O O O Si Si Si O Si Si Si Si O O O O O O Si O O O O O O O O O O Si Si Si O O Si O O Si O O O Si O O O Hf O O Hf O O O Hf O O Hf O Hf Hf O O O O Hf Hf Hf O O O Hf Hf O O O O O O O Hf Hf Hf Hf O O Hf Hf O O O O Hf O O Hf Hf O Hf O Hf O O O Hf O O O O O O Hf O O O O O O Zr O Zr Zr B O O O Zr O O Zr O O O O O O Zr O O B", "tags": "01001011111001110110111010011010100000000111001001101010000100000110111021211212122221222112111221122222221111111222111112112112121212122222121111111111111111111111111", "positions_angstrom": [[6.782, 2.084, 7.424], [8.586, 8.91, 10.564], [2.41, 1.189, 8.221], [6.141, 0.869, 5.184], [1.027, 6.719, 11.73], [6.708, 7.78, 6.452], [6.189, 8.504, 9.255], [0.828, 3.746, 11.989], [10.149, 5.143, 9.688], [8.422, 10.369, 11.343], [2.392, 3.315, 11.885], [4.824, 8.987, 5.305], [7.979, 6.825, 6.871], [4.774, 1.942, 11.846], [4.743, 6.225, 9.643], [0.302, 6.506, 10.298], [10.348, 5.186, 8.106], [2.738, 0.27, 9.58], [7.747, 8.069, 9.51], [9.706, 1.882, 7.826], [7.798, 6.249, 14.787], [9.879, 1.664, 19.98], [8.561, 5.166, 10.005], [5.014, 4.557, 7.621], [5.502, 0.849, 10.914], [10.426, 5.354, 6.49], [1.465, 5.712, 6.039], [1.17, 7.032, 15.998], [2.343, 9.236, 9.11], [2.702, 5.34, 8.316], [0.311, 3.873, 10.435], [10.083, 3.88, 5.934], [10.501, 2.727, 12.878], [9.359, 0.531, 8.661], [7.016, 2.098, 5.811], [4.957, 0.007, 5.912], [5.346, 5.989, 5.362], [6.513, 0.741, 8.281], [1.21, 9.049, 7.944], [5.143, 7.518, 5.972], [9.977, 2.309, 6.28], [6.774, 0.06, 11.548], [3.14, 10.023, 13.516], [2.661, 6.698, 11.835], [9.336, 6.486, 5.995], [7.905, 10.429, 8.3], [4.267, 0.053, 10.16], [2.366, 6.455, 7.189], [0.948, 1.643, 5.945], [9.142, -0.021, 12.743], [6.18, 1.521, 9.63], [7.331, 5.355, 7.06], [0.247, 8.263, 15.452], [8.602, 1.874, 5.471], [4.104, 3.7, 9.993], [1.222, 7.476, 7.735], [6.362, 3.542, 5.411], [3.753, 7.246, 6.835], [2.174, 0.802, 6.625], [5.423, 7.492, 10.32], [5.979, 4.816, 6.341], [10.334, 9.829, 8.22], [5.356, 10.391, 7.51], [4.13, 4.898, 8.937], [1.809, 9.721, 6.597], [4.634, 8.258, 11.434], [3.981, 3.343, 11.592], [3.577, 0.885, 5.805], [9.186, 0.851, 10.244], [4.602, 4.434, 12.577], [0.634, 9.79, 15.87], [8.545, 7.534, 8.19], [7.965, 5.376, 21.883], [1.043, 1.333, 18.061], [2.714, 6.495, 22.179], [7.973, 4.626, 17.182], [0.843, 4.214, 18.204], [9.716, 1.244, 22.18], [10.049, 9.38, 19.579], [7.963, 7.902, 21.69], [2.349, 6.912, 14.942], [4.464, 3.912, 23.279], [4.455, 2.655, 21.696], [6.214, 7.868, 23.642], [2.713, 1.246, 22.181], [1.169, 0.249, 14.601], [6.216, 6.494, 22.174], [4.463, 9.161, 23.277], [2.716, 5.061, 23.709], [9.869, 2.762, 15.802], [7.729, 9.755, 18.619], [0.961, 7.902, 21.693], [6.207, 0.484, 18.159], [6.303, 5.343, 18.471], [2.703, 5.276, 18.384], [6.217, 5.06, 23.703], [0.962, 2.652, 21.698], [7.289, 7.046, 17.774], [4.743, 2.896, 19.659], [6.215, 1.244, 22.179], [9.715, 2.616, 23.651], [2.711, 7.868, 23.649], [6.214, 10.308, 23.706], [2.715, 10.31, 23.707], [4.463, 0.129, 21.887], [7.963, 2.652, 21.695], [5.474, 3.643, 17.752], [9.54, 0.479, 18.421], [8.221, 7.957, 19.413], [1.116, 2.674, 19.606], [4.322, 7.862, 19.572], [2.605, 6.603, 19.996], [4.488, 6.283, 18.202], [0.964, 9.157, 23.278], [7.965, 9.156, 23.276], [9.715, 10.307, 23.707], [3.016, 3.947, 16.854], [2.679, 1.362, 20.053], [6.256, 7.077, 19.987], [7.659, 2.771, 16.21], [9.722, 6.684, 20.106], [7.965, 0.127, 21.889], [2.787, 0.115, 18.413], [8.703, 6.367, 16.533], [9.713, 7.865, 23.645], [0.772, 7.812, 19.404], [4.185, 1.527, 17.926], [7.966, 3.91, 23.276], [5.988, 1.314, 19.936], [9.713, 5.059, 23.705], [2.514, 9.028, 19.554], [0.965, 3.909, 23.282], [2.929, 3.869, 19.733], [6.213, 2.62, 23.647], [9.78, 0.059, 16.268], [0.965, 0.126, 21.888], [0.966, 5.374, 21.889], [2.713, 2.619, 23.652], [9.716, 6.493, 22.176], [4.456, 7.904, 21.693], [8.018, 1.681, 17.855], [4.463, 5.378, 21.888], [6.095, 1.36, 16.296], [1.711, 6.956, 17.547], [7.919, 2.029, 14.367], [6.367, 5.231, 13.887], [6.028, 4.34, 20.095], [9.676, 1.385, 14.107], [3.112, 5.622, 13.641], [2.588, 0.413, 14.397], [2.167, 4.1, 14.511], [7.065, 6.847, 10.582], [5.983, 3.738, 15.18], [4.47, 2.638, 16.136], [4.772, 9.494, 18.456], [0.701, 5.325, 12.569], [2.701, 9.067, 11.887], [0.167, 5.704, 15.896], [1.945, 0.322, 10.97], [1.87, 9.661, 16.872], [0.847, 8.263, 12.171], [7.324, 4.987, 12.061], [4.855, 6.344, 14.249], [1.001, 3.816, 16.127], [3.236, 1.372, 15.065], [9.717, 7.597, 17.841], [7.673, 5.561, 10.949]]}, "run_times": ["melt and quench of 2 cells with the learned potential PET-MAD, 64 runs (167 atoms): 2,121 to 6,222 s each on 4 vCPUs (AMD EPYC, Intel Xeon).", "r²SCAN relaxation, 128 runs (167 atoms): 126 to 1,137 s each on 16 vCPUs (AMD EPYC, Intel Xeon).", "HSE06 single point, 4 runs (167 atoms): 639 to 1,405 s each on 16 vCPUs (AMD EPYC, Intel Xeon)."]}